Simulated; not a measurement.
{"formula": "NH4AgMoS4", "space_group": "I-4", "property": "lattice thermal conductivity", "of": {"temperature_K": 300}, "method": {"name": "harmonic phonons by finite displacements in r²SCAN+rVV10", "program": "Our DFT code for the forces and phonopy 4.13 for the interpolation, with our own scripts for the force constants and sums", "known_error": "In our tests of r²SCAN, 11 of 136 crystals with a measured structure had an imaginary mode, and in 7 crystals whose lowest mode was at 20i to 73i cm⁻¹, VASP's lay within 9 cm⁻¹ of it."}, "notes": ["Wavevectors q are in the reciprocal axes of the conventional cell.", "The remaining notes are on the crystal's structure and ground state.", "r²SCAN+rVV10 puts Cu's and Ag's filled d levels too high, so such a compound's gap is typically 0.6 to 1.1 eV too narrow, and can close."], "caution": "Some of these results are doubtful; see the notes after them.", "values": {"conductivity_W_per_m_K": null}, "structure": {"cell": {"a": 7.889, "c": 5.778}, "sites": [["Ag", "2a", 0, 0, 0], ["Mo", "2b", 0, 0, 0.5], ["N", "2c", 0, 0.5, 0.25], ["H", "8g", 0.0444, 0.4022, 0.3506], ["S", "8g", 0.121, 0.7976, 0.7069]], "relaxed_in": "r²SCAN+rVV10", "starting_structure": "a calculated one from the Materials Project"}, "ground_state": {"method": "r²SCAN+rVV10", "program": "our DFT code", "energy_above_hull_meV_per_atom": 56, "magnetic_order": "none"}, "notes_on_the_results": {"notes": ["No conductivity was calculated, since the Boltzmann equation needs every phonon to be real.", "There are imaginary modes at 4 of the 4 wavevectors that were calculated. The lowest calculated mode is 166i cm⁻¹ at q = (1/2, 0, 1/2). It has 96% of its kinetic energy on H. H moves furthest. So the crystal would distort at 0 K, unless zero-point motion prevents it. Heat can make such a structure stable, which harmonic phonons can't show."]}, "run_times": {"this_property": ["Our DFT code, r²SCAN+rVV10 single point, 78 runs: from 7 s (11 atoms, 128 k-points) to 15 s (22 atoms, 64 k-points) on 16 vCPUs (AMD EPYC), summing to 15 min.", "Our DFT code, r²SCAN DFPT permittivity and Born charges with their ground state (11 atoms, 96 k-points, further k-points of its own for the field's response): 10 s on 16 vCPUs (AMD EPYC).", "phonopy, phonon spectrum and thermal properties from given force constants (11 atoms): 7 s on 4 vCPUs (AMD EPYC).", "phonopy, phonon density of states from given force constants (11 atoms): 4 s on 4 vCPUs (AMD EPYC).", "Together these used 4.0 vCPU-hours."]}}